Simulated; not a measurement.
{"formula": "Pd6In2B", "space_group": "P4/mmm", "property": "optical response and colour of a metal", "method": {"name": "r²SCAN", "program": "dft", "known_error": "In our tests on 21 metals, its reflectance near 633 nm missed the measured one by 4 percentage points in the median, but by 19 to 28 in copper, TiN and AuAl₂, and in an earlier test by 38 in VN."}, "notes": ["The spectrum is that of independent particles, without local fields or spin–orbit coupling. The free electrons' damping isn't calculated, but taken as 0.1 eV. The transitions between bands are smeared by 0.1 eV, and their lifetimes, which would smooth peaks and dips, are left out.", "A reflectance is a flat surface's at normal incidence, and the colour is that of its mirror reflection in daylight. They and ε are means over polarisations. The film is free-standing and has that mean ε, and the sunlight is AM1.5G. The sphere is far smaller than the wavelength, and a value for a range is a mean over photon energy.", "The lowest plasmon is taken as the first energy at which ε₁ rises through zero with an ε₂ under 2, or under 5 if that zero is sharp."], "values": {"unscreened_plasma_energy_of_free_electrons_eV": 3.76, "least_unscreened_plasma_energy_over_polarisations_eV": 3.34, "polarisation_of_plasmon_and_onset": "across c", "lowest_plasmon_eV": null, "interband_onset_eV": null, "reflectance_percent": {"450 nm": 52, "550 nm": 59, "633 nm": 65, "650 nm": 65}, "permittivity_at_633_nm": {"ε1": -10, "ε2": 18}, "interband_ε2": {"0.5 eV": 41, "0.75 eV": 49, "1 eV": 62, "1.25 eV": 44, "1.5 eV": 34, "2 eV": 16, "3 eV": 8.3, "5 eV": 6.5}, "plasmonic_quality_−ε1/ε2_at_633_nm": 0.59, "colour_CIELAB": {"L*": 82, "a*": 2, "b*": 7, "C*": 7}, "sunlight_absorbed_by_an_opaque_piece_percent": 37, "daylight_through_a_10_nm_film_percent": 29, "width_of_hyperbolic_range_eV": 0.0, "absorption_of_a_small_sphere_in_water_um2_per_um3": {"400 to 700 nm": 21, "700 to 1350 nm": 3.9}, "mean_interband_ε2_from_800_to_2500_nm": 47}, "structure": {"cell": {"a": 4.198, "c": 7.809}, "sites": [["Pd", "2e", 0, 0.5, 0.5], ["Pd", "2f", 0, 0.5, 0], ["Pd", "2g", 0, 0, 0.2593], ["In", "2h", 0.5, 0.5, 0.2633], ["B", "1a", 0, 0, 0]], "relaxed_in": "r²SCAN", "starting_structure": "a calculated one, made by putting other elements into a structure from the Materials Project or the Crystallography Open Database and relaxing it with the learned potential PET-OMat"}, "ground_state": {"method": "r²SCAN", "program": "dft", "energy_above_hull_meV_per_atom": 61, "magnetic_order": "none"}, "notes_on_the_results": {"notes": ["The free electrons' plasma energy is 3.76 eV (4.0 across c and 3.3 along c). The plasmon is given for light polarised across c, where the crystal conducts best. That polarisation's ε₁ first rises through zero at 0.64 eV, but with an ε₂ of 48 that is too damped to count as a plasmon. That polarisation has no plasmon up to 24 eV.", "Up to 8 eV, the mean ε₂ of the transitions between bands has a local peak of 65 at 1.0 eV. For light polarised across c, the ε₂ of the transitions between bands is already over 1 at 0.3 eV, the lowest energy that is looked at, so no onset is given.", "At 633 nm, depending on the polarisation, it reflects 62% across c and 71% along c, a contrast of 9 points.", "The absorption of a small sphere of it in water has no strong, clear peak between 0.5 and 5 eV, but rises to 57 μm² per μm³ by 5 eV. The sphere's plasmon needs ε₁ near −3.5 and a small ε₂.", "From 3.27 eV to 4.06 eV, ε₁ is negative for one polarisation and positive for another, and that is the widest of several such stretches. But to count as hyperbolic it has to be larger in size than ε₂ in both, and no such range is 0.05 eV wide. Within that stretch it comes nearest at 3.98 eV, where ε is 0.70 + 7.4i across c and −0.46 + 4.9i along c.", "The remaining notes are on the crystal's structure and ground state.", "The crystal lies 61 meV per atom above another structure of this formula, one from Alexandria in space group Fm-3m."]}, "run_times": {"this_property": ["r²SCAN single point with independent-particle optics (9 atoms, 432 k-points, 145 bands, k·p interpolation between the k-points): 1.7 min on 4 vCPUs (AMD EPYC)."]}}